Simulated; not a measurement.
{"material": "amorphous B₇₂N₁₄C₇H₇ at 2.452 g/cm³", "family": "covalent amorphous films", "design": {"base": "B", "second": "H", "second_percent": 7, "third": "N", "third_percent": 14, "fourth": "C", "fourth_percent": 7, "packing": 90}, "nominal_atomic_percent": {"B": 72.0, "C": 7.0, "H": 7.0, "N": 14.0}, "method": "One cell of this glass, which learned potentials quenched from the melt and DFT then relaxed. One cell's values scatter about the glass's. Springs hindered gas molecules from forming while it was hot, and where there is Si they also hinder any O from bonding to C or H. The density is an input. So fast a quench leaves far more dangling bonds than a real film has, and the composition may really crystallise or unmix. VASP then calculated the cells in r²SCAN+rVV10 at one k-point, without spin. A cell counts as relaxed if no force is over 0.15 eV/Å. A learned potential proposes how the ions follow a strain or a field, and directions in which it slides are pinned. That can leave one cell's modulus a fifth too high. The moduli are Voigt's averages, an upper bound. Neighbours are counted within 0.4 Å of the sum of their covalent radii but not across four-membered rings, and their means are over the atoms other than hydrogen. The mean bond length averages each kind of bond's median, and leaves out bonds to hydrogen. The formation energy is from the elements' crystals and molecules, whose runs had their own cutoff and k-meshes, with no correction. The electrons' responses are plain r²SCAN's. The spectrum is of independent electrons on a finer mesh, with the empty bands raised by HSE06's shift. The index is at 633 nm, from ε∞ in a finite field, with that spectrum's dispersion. A defect's absorption can pull a cell's index below √ε∞.", "check_against_measurements": {"summary": "Against measurements on deposited films, at their measured densities, this method's mean error, and its root-mean-square error in a change, were: Young's modulus 15% high and 31% (9 cases, and 4 with no value); index 31% high and 76% (10 cases, and 7 with no value); dielectric constant κ 4% low and 23% (13 cases, and 1 with no value). Over amorphous materials of all sorts, they were 1% high and 2% for 50 bond lengths, and 1% high and 13% for 53 coordination numbers. The index did no better than predicting no change. No formation energy or thermal conductivity was compared.", "properties": {"Young's modulus": {"bar": "missed, with an error in a change of 31%, against a bar of 22% and 143% for predicting no change", "least_change_taken_as_resolved": "37%"}, "dielectric constant κ": {"bar": "missed, with an error in a change of 23%, against a bar of 15% and 40% for predicting no change", "least_change_taken_as_resolved": "27%"}, "mean bond length": {"bar": "missed, with an error in a change of 2.7% among films, against a bar of 2% and 22% for predicting no change", "least_change_taken_as_resolved": "4%"}, "mean coordination number": {"bar": "missed, with an error in a change of 13% (15% among films), against a bar of 10% and 69% for predicting no change", "least_change_taken_as_resolved": "17%"}}, "failed": {"refractive index": "an error in a change of 76%, against a bar of 3.5% and 18% for predicting no change"}}, "atoms_in_the_cell": {"B": 76, "C": 7, "H": 7, "N": 15}, "density_g_per_cm3": 2.452, "youngs_modulus_gpa": 342.456, "mean_coordination": 4.918, "mean_bond_length_angstrom": 1.714, "formation_energy_ev_per_atom": -0.115, "pressure_gpa": 3.27, "bulk_modulus_gpa": 196.666, "shear_modulus_gpa": 141.536, "hse06_gap_between_levels_at_gamma_ev": 1.533, "failures": ["It gave no response to a field. Its ε∞ was very uneven or far too large, as a level in the gap can make it, and is left out."], "structure_from_the_learned_potential": {"cubic_cell_side_angstrom": 9.127, "positions_angstrom": {"B": [[6.33, 4.378, 8.22], [4.954, 2.388, 8.006], [8.482, 1.113, 5.437], [3.712, 7.521, 2.037], [6.725, 6.992, 2.397], [8.266, 7.931, 9.038], [5.563, 5.702, 9.078], [4.895, 0.199, 4.395], [7.33, 3.678, 3.125], [6.803, 6.942, 0.583], [2.933, 1.652, 2.504], [0.302, 5.865, 1.725], [3.258, 4.937, 9.011], [5.384, 6.311, 5.93], [5.309, 0.1, 6.133], [0.946, 2.005, 1.566], [5.262, 7.348, 8.734], [4.246, 6.437, 4.706], [3.831, 3.955, 3.01], [2.489, 7.486, 4.661], [7.341, 4.571, 6.873], [2.309, 8.13, 2.991], [4.021, 7.983, 3.694], [4.923, 1.946, 3.957], [7.257, 2.346, 5.878], [1.967, 8.492, 6.952], [1.444, 4.526, 1.848], [7.895, 0.213, 4.02], [8.557, 6.154, 0.117], [0.032, 7.315, 7.61], [8.142, 4.636, 8.397], [1.021, 4.057, 8.247], [2.178, 5.82, 6.712], [8.008, 5.089, 4.134], [6.897, 5.492, 5.546], [8.852, 2.991, 8.255], [4.768, 6.091, 7.536], [6.442, 8.761, 4.868], [9.024, 3.315, 3.471], [2.714, 2.818, 0.117], [5.702, 4.592, 6.385], [2.386, 0.682, 4.951], [6.675, 1.565, 0.495], [5.657, 1.688, 6.698], [8.302, 6.345, 3.043], [7.922, 1.996, 4.028], [0.564, 7.442, 2.552], [3.031, 4.983, 4.313], [0.69, 7.285, 0.852], [5.638, 4.048, 0.953], [3.913, 5.664, 2.116], [0.3, 4.067, 6.052], [2.567, 0.296, 0.18], [7.929, 8.637, 5.6], [7.63, 5.601, 1.607], [8.393, 1.641, 0.088], [2.566, 6.987, 8.59], [2.355, 7.838, 0.969], [7.079, 8.469, 1.642], [6.886, 7.21, 5.967], [2.795, 1.606, 7.194], [6.419, 2.706, 4.182], [8.856, 8.705, 1.441], [7.09, 0.725, 6.588], [7.446, 0.514, 8.259], [6.38, 1.041, 3.347], [3.892, 8.093, 0.367], [4.846, 5.134, 3.636], [5.503, 2.98, 5.564], [6.286, 4.477, 4.224], [5.002, 6.742, 2.96], [5.506, 7.711, 7.023], [4.37, 1.506, 5.503], [8.152, 8.104, 2.934], [7.511, 3.245, 0.347], [6.58, 8.291, 8.353]], "C": [[2.412, 1.654, 1.046], [7.068, 4.114, 1.654], [8.478, 7.345, 6.254], [5.891, 2.926, 9.05], [6.258, 0.698, 1.753], [4.438, 5.011, 0.821], [8.282, 3.292, 6.738]], "H": [[0.423, 1.31, 5.897], [9.048, 6.801, 5.502], [0.981, 4.963, 4.311], [4.014, 0.189, 0.081], [2.913, 3.95, 4.903], [1.207, 0.796, 3.287], [5.201, 0.473, 1.616]], "N": [[0.233, 4.344, 4.606], [2.094, 8.56, 5.542], [2.896, 1.736, 5.765], [3.527, 2.569, 8.055], [9.105, 1.016, 1.256], [1.292, 4.63, 6.921], [1.549, 7.17, 7.484], [2.689, 4.883, 2.73], [2.04, 4.199, 0.261], [2.218, 0.624, 3.418], [0.78, 3.231, 2.32], [3.312, 5.796, 7.814], [3.939, 2.53, 3.02], [2.215, 0.457, 7.833], [2.623, 6.141, 5.22]]}}, "structure_relaxed_by_dft": {"cubic_cell_side_angstrom": 9.127, "positions_angstrom": {"B": [[6.252, 4.381, 8.192], [4.951, 2.327, 7.985], [8.534, 1.173, 5.369], [3.714, 7.546, 2.033], [6.7, 7.004, 2.414], [8.272, 7.938, 9.072], [5.564, 5.666, 9.11], [4.878, 0.209, 4.384], [7.343, 3.666, 3.125], [6.801, 6.971, 0.603], [2.9, 1.648, 2.515], [0.295, 5.879, 1.704], [3.261, 4.924, 9.005], [5.405, 6.299, 5.912], [5.492, 9.125, 6.09], [0.956, 2.02, 1.561], [5.226, 7.287, 8.76], [4.297, 6.467, 4.682], [3.799, 3.962, 3.013], [2.455, 7.467, 4.685], [7.325, 4.675, 6.917], [2.28, 8.111, 3.007], [4.01, 8.0, 3.679], [4.904, 1.993, 3.966], [7.271, 2.396, 5.849], [1.943, 8.499, 6.946], [1.442, 4.549, 1.819], [7.931, 0.225, 4.008], [8.553, 6.164, 0.152], [0.089, 7.4, 7.597], [8.099, 4.668, 8.442], [1.032, 4.059, 8.257], [2.188, 5.802, 6.71], [8.001, 5.065, 4.141], [6.871, 5.425, 5.535], [8.805, 3.055, 8.236], [4.798, 6.013, 7.491], [6.461, 8.972, 4.665], [9.086, 3.333, 3.484], [2.757, 2.795, 0.145], [5.652, 4.553, 6.383], [2.364, 0.665, 4.953], [6.661, 1.59, 0.486], [5.712, 1.643, 6.692], [8.272, 6.343, 3.048], [7.95, 2.061, 3.991], [0.563, 7.444, 2.585], [3.047, 4.976, 4.338], [0.68, 7.337, 0.857], [5.575, 3.975, 0.997], [3.913, 5.65, 2.132], [0.295, 4.079, 6.048], [2.563, 0.279, 0.181], [7.907, 8.763, 5.594], [7.563, 5.601, 1.6], [8.375, 1.673, 0.097], [2.641, 6.97, 8.579], [2.362, 7.765, 0.943], [7.068, 8.489, 1.635], [7.082, 6.802, 6.418], [2.786, 1.587, 7.206], [6.438, 2.695, 4.164], [8.847, 8.738, 1.449], [7.187, 0.799, 6.638], [7.462, 0.48, 8.265], [6.349, 1.071, 3.314], [3.87, 8.06, 0.333], [4.829, 5.121, 3.649], [5.467, 2.948, 5.54], [6.244, 4.444, 4.243], [4.993, 6.728, 2.944], [5.616, 7.635, 7.046], [4.396, 1.498, 5.5], [8.139, 8.102, 2.941], [7.468, 3.268, 0.331], [6.622, 8.202, 8.34]], "C": [[2.41, 1.641, 1.056], [7.037, 4.101, 1.657], [8.475, 7.458, 6.237], [5.855, 2.929, 9.034], [6.241, 0.711, 1.738], [4.421, 4.984, 0.835], [8.241, 3.357, 6.704]], "H": [[0.497, 1.396, 5.774], [9.072, 6.934, 5.481], [1.012, 4.977, 4.313], [3.964, 0.196, 0.035], [2.855, 3.941, 4.915], [1.172, 0.807, 3.323], [5.178, 0.475, 1.587]], "N": [[0.261, 4.357, 4.597], [2.05, 8.549, 5.543], [2.94, 1.677, 5.776], [3.52, 2.532, 8.06], [9.073, 1.06, 1.274], [1.281, 4.636, 6.93], [1.581, 7.161, 7.494], [2.673, 4.901, 2.721], [2.047, 4.188, 0.259], [2.181, 0.62, 3.426], [0.793, 3.248, 2.318], [3.329, 5.762, 7.789], [3.902, 2.534, 3.026], [2.159, 0.457, 7.836], [2.608, 6.128, 5.228]]}}, "run_times": ["melt and quenches on learned NEPs in LAMMPS, and an anneal on PET-MAD-S 1.6, 6 runs (103 to 108 atoms): 5,021 to 6,035 s each on 4 vCPUs (AMD EPYC).", "r²SCAN+rVV10 relaxation in VASP, 6 runs (103 to 108 atoms): 412 to 808 s each on 16 vCPUs (AMD EPYC, Intel Xeon).", "r²SCAN response to a field in VASP, 2 runs (104 to 105 atoms): 471 to 995 s each on 16 vCPUs (AMD EPYC).", "r²SCAN+rVV10 force constants in VASP, 2 runs (104 to 105 atoms): 566 to 919 s each on 16 vCPUs (AMD EPYC).", "r²SCAN+rVV10 elastic constants in VASP, 6 runs (103 to 108 atoms): 461 to 1,312 s each on 16 vCPUs (AMD EPYC, Intel Xeon).", "HSE06 levels in VASP, 4 runs (104 to 108 atoms): 33 to 73 s each on 16 vCPUs (AMD EPYC, Intel Xeon).", "r²SCAN optical spectrum in VASP, 4 runs (104 to 108 atoms): 160 to 363 s each on 16 vCPUs (AMD EPYC, Intel Xeon).", "r²SCAN response to a field in VASP, with no result, 2 runs: 2,317 to 2,466 s each on 16 vCPUs (AMD EPYC, Intel Xeon)."]}